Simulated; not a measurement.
{"material": "amorphous Ge₂₄Se₆₀S₁₆", "family": "selector and phase-change alloys", "design": {"base": "Se", "second": "Ge", "second_percent": 24, "third": "S", "third_percent": 16, "fourth": null, "fourth_percent": 0}, "nominal_atomic_percent": {"Ge": 24.0, "S": 16.0, "Se": 60.0}, "method": "One cell of this glass, which learned potentials quenched from the melt and DFT then relaxed. One cell's values scatter about the glass's. The melts were cooled under a load, which was chosen to bring six trial glasses near their measured densities. So fast a quench leaves more disorder than a real glass has, and the composition may really crystallise or unmix. VASP then calculated the cells in r²SCAN+rVV10 at one k-point, without spin. A cell counts as relaxed if no force is over 0.15 eV/Å. A learned potential proposes how the ions follow a strain or a field, and directions in which it slides are pinned. That can leave one cell's modulus a fifth too high. The moduli are Voigt's averages, an upper bound. Neighbours are counted within 0.4 Å of the sum of their covalent radii but not across four-membered rings, and their means are over the atoms. The mean bond length averages each kind of bond's median. The formation energy is from the elements' crystals and molecules, whose runs had their own cutoff and k-meshes, with no correction. The electrons' responses are plain r²SCAN's. The spectrum is of independent electrons on a finer mesh, with the empty bands raised by HSE06's shift. Tauc's line is fitted where α is 100,000 to 400,000 per cm. The index is at 1550 nm, from that spectrum alone. The index leaves out the defects' absorption, below the Tauc gap or under 0.25 eV in r²SCAN. A nearly gapless cell's index can be a fifth from the others'.", "check_against_measurements": {"summary": "Against measurements on chalcogenide films and glasses, this method's mean error, and its root-mean-square error in a change, were: density 3% low and 4% (32 cases, and 1 with no value); Young's modulus 14% low and 20% (32 cases); index 7% high and 11% (18 cases); dielectric constant κ 4% high and 24% (8 cases, and 2 with no value); Tauc gap 22% low and 29% (27 cases). Over amorphous materials of all sorts, they were 1% high and 2% for 50 bond lengths, and 1% high and 13% for 53 coordination numbers. Between like materials the Tauc gap did no better than predicting no change. There were too few cases to judge dielectric constant κ. No formation energy or thermal conductivity was compared.", "properties": {"density": {"bar": "met", "least_change_taken_as_resolved": "10%"}, "Young's modulus": {"bar": "missed, with an error in a change of 20%, against a bar of 13% and 44% for predicting no change", "least_change_taken_as_resolved": "22%"}, "refractive index": {"bar": "missed, with an error in a change of 11%, against a bar of 3.5% and 22% for predicting no change", "least_change_taken_as_resolved": "13%"}, "mean bond length": {"bar": "missed, with an error in a change of 2.7% among films, against a bar of 2% and 22% for predicting no change", "least_change_taken_as_resolved": "4%"}, "mean coordination number": {"bar": "missed, with an error in a change of 13% (15% among films), against a bar of 10% and 69% for predicting no change", "least_change_taken_as_resolved": "17%"}}, "failed": {"Tauc gap, between like materials": "an error in a change of 29%, against a bar of 9% and 24% for predicting no change"}}, "atoms_in_the_cell": {"Ge": 24, "S": 16, "Se": 60}, "density_g_per_cm3": 3.831, "youngs_modulus_gpa": 13.186, "mean_coordination": 2.48, "mean_bond_length_angstrom": 2.338, "formation_energy_ev_per_atom": -0.149, "static_dielectric_constant": 6.924, "refractive_index": 2.337, "tauc_gap_ev": 1.962, "bulk_modulus_gpa": 9.936, "shear_modulus_gpa": 5.155, "electronic_dielectric_constant": 5.479, "hse06_gap_between_levels_at_gamma_ev": 2.119, "failures": [], "structure_from_the_learned_potential": {"cubic_cell_side_angstrom": 14.529, "positions_angstrom": {"Ge": [[0.726, 0.818, 2.306], [6.004, 0.957, 5.083], [9.012, 10.205, 12.267], [5.197, 7.916, 5.851], [13.356, 5.642, 9.258], [5.093, 6.791, 9.248], [3.231, 12.89, 2.428], [3.31, 1.345, 7.256], [10.995, 10.361, 3.644], [0.205, 4.213, 3.537], [10.612, 12.658, 5.652], [10.338, 5.553, 11.013], [1.86, 6.594, 10.789], [0.292, 7.192, 1.617], [7.377, 9.818, 8.965], [13.723, 10.033, 1.271], [8.782, 13.533, 13.265], [2.799, 6.016, 14.111], [7.62, 4.408, 10.171], [2.006, 13.63, 9.513], [13.924, 5.033, 6.391], [9.124, 7.208, 2.767], [5.901, 6.081, 2.783], [9.619, 1.705, 5.208]], "S": [[4.309, 6.688, 4.211], [4.512, 14.296, 6.212], [12.101, 4.282, 10.475], [4.995, 4.22, 1.832], [1.177, 0.993, 6.695], [2.506, 6.928, 1.571], [13.783, 5.212, 1.754], [7.399, 2.576, 8.912], [6.034, 6.384, 7.29], [9.304, 10.077, 10.07], [7.974, 0.369, 5.965], [12.683, 0.359, 0.032], [3.112, 11.721, 9.984], [0.254, 4.225, 8.29], [1.742, 2.704, 3.04], [7.738, 14.191, 11.381]], "Se": [[7.794, 8.954, 1.866], [2.558, 11.369, 0.671], [14.204, 7.449, 10.557], [3.107, 10.049, 4.128], [10.828, 8.034, 4.172], [5.336, 4.884, 10.629], [5.887, 8.682, 10.442], [7.781, 5.869, 4.185], [6.962, 9.484, 5.371], [11.493, 10.841, 1.392], [11.937, 12.761, 8.741], [11.323, 7.348, 12.2], [14.138, 1.829, 13.797], [11.554, 0.28, 5.293], [3.304, 1.075, 9.617], [12.834, 0.766, 2.212], [9.785, 12.696, 7.882], [12.373, 6.567, 7.298], [8.861, 4.116, 12.173], [13.457, 0.854, 10.741], [1.824, 4.276, 11.332], [3.302, 9.358, 6.338], [6.352, 7.405, 0.833], [4.909, 4.825, 14.237], [6.344, 0.038, 2.904], [12.444, 11.168, 5.339], [9.491, 0.995, 14.31], [10.015, 3.469, 6.763], [1.506, 0.663, 0.02], [9.112, 11.791, 4.031], [0.321, 11.956, 0.408], [12.66, 0.476, 8.549], [8.951, 6.096, 9.159], [4.815, 11.682, 3.702], [14.466, 8.89, 3.236], [9.084, 2.414, 3.001], [9.479, 8.154, 13.38], [13.942, 8.242, 14.247], [9.548, 2.164, 8.647], [1.117, 5.855, 4.986], [6.604, 1.446, 12.136], [4.348, 0.394, 1.741], [0.915, 4.709, 13.455], [9.793, 5.607, 1.075], [13.05, 3.349, 4.97], [6.278, 11.807, 8.18], [7.161, 1.453, 14.424], [5.211, 12.406, 10.162], [6.807, 10.702, 13.055], [2.812, 6.977, 8.677], [10.778, 4.078, 2.502], [8.463, 8.917, 7.043], [7.327, 12.291, 0.166], [4.162, 3.514, 6.962], [0.292, 13.522, 11.168], [1.281, 13.39, 7.236], [5.357, 3.23, 4.944], [10.501, 12.056, 12.66], [1.324, 13.511, 3.668], [3.062, 7.729, 12.475]]}}, "structure_relaxed_by_dft": {"cubic_cell_side_angstrom": 14.473, "positions_angstrom": {"Ge": [[0.842, 0.846, 2.341], [5.988, 0.912, 5.096], [8.993, 10.181, 12.183], [5.197, 7.808, 5.782], [13.252, 5.616, 9.27], [5.067, 6.763, 9.196], [3.323, 12.814, 2.405], [3.231, 1.314, 7.15], [10.912, 10.338, 3.613], [0.206, 4.216, 3.537], [10.527, 12.627, 5.646], [10.232, 5.558, 11.018], [1.845, 6.548, 10.722], [0.285, 7.172, 1.604], [7.322, 9.782, 8.907], [13.686, 10.041, 1.294], [8.809, 13.529, 13.171], [2.779, 5.941, 14.052], [7.538, 4.351, 10.167], [1.972, 13.611, 9.513], [13.815, 5.03, 6.384], [9.048, 7.177, 2.712], [5.855, 5.993, 2.714], [9.529, 1.696, 5.24]], "S": [[4.277, 6.519, 4.198], [4.463, 14.192, 6.172], [12.0, 4.257, 10.49], [4.946, 4.123, 1.79], [1.083, 0.925, 6.639], [2.503, 6.886, 1.568], [13.736, 5.172, 1.723], [7.344, 2.523, 8.89], [6.026, 6.3, 7.254], [9.283, 9.844, 10.003], [7.933, 0.329, 6.051], [12.714, 0.323, 0.12], [3.105, 11.709, 9.999], [0.21, 4.206, 8.281], [1.803, 2.723, 3.174], [7.734, 14.253, 11.321]], "Se": [[7.679, 8.911, 1.835], [2.598, 11.384, 0.59], [14.139, 7.436, 10.523], [3.279, 9.882, 3.989], [10.75, 8.01, 4.127], [5.258, 4.86, 10.596], [5.734, 8.728, 10.351], [7.736, 5.813, 4.14], [6.925, 9.399, 5.282], [11.461, 10.887, 1.383], [12.066, 12.779, 8.522], [11.29, 7.296, 12.223], [14.08, 1.815, 13.784], [11.483, 0.303, 5.291], [3.256, 1.118, 9.535], [12.885, 0.787, 2.294], [9.832, 12.584, 7.927], [12.252, 6.547, 7.308], [8.773, 4.109, 12.181], [13.378, 0.93, 10.678], [1.737, 4.231, 11.271], [3.318, 9.276, 6.244], [6.28, 7.328, 0.762], [4.865, 4.716, 14.135], [6.413, 14.471, 2.933], [12.357, 11.121, 5.328], [9.534, 1.067, 14.2], [9.979, 3.455, 6.789], [1.597, 0.775, 0.056], [9.037, 11.78, 3.983], [0.344, 11.971, 0.473], [12.59, 0.605, 8.439], [8.84, 6.067, 9.155], [4.937, 11.597, 3.642], [14.41, 8.857, 3.242], [8.959, 2.389, 3.034], [9.517, 8.222, 13.434], [13.896, 8.265, 14.191], [9.498, 2.106, 8.649], [1.046, 5.905, 4.986], [6.484, 1.445, 12.157], [4.45, 0.349, 1.693], [0.847, 4.708, 13.399], [9.744, 5.547, 1.061], [12.984, 3.33, 4.946], [6.312, 11.834, 8.177], [7.237, 1.514, 14.413], [5.195, 12.413, 10.148], [6.801, 10.764, 12.942], [2.784, 6.922, 8.6], [10.675, 4.059, 2.578], [8.395, 8.857, 6.986], [7.416, 12.263, 0.162], [4.08, 3.491, 6.868], [0.23, 13.516, 11.133], [1.219, 13.284, 7.252], [5.405, 3.193, 4.94], [10.488, 12.056, 12.434], [1.454, 13.457, 3.684], [3.068, 7.664, 12.417]]}}, "run_times": ["melt and quench on a learned NEP in LAMMPS, and an anneal on PET-MAD-S 1.6, 6 runs (100 atoms): 1,118 to 1,384 s each on 4 vCPUs (AMD EPYC).", "r²SCAN+rVV10 relaxation in VASP, 6 runs (100 atoms): 465 to 2,096 s each on 16 vCPUs (AMD EPYC).", "r²SCAN response to a field in VASP, 4 runs (100 atoms): 1,029 to 2,728 s each on 16 vCPUs (AMD EPYC, Intel Xeon).", "r²SCAN+rVV10 force constants in VASP, 3 runs (100 atoms): 573 to 852 s each on 16 vCPUs (AMD EPYC).", "r²SCAN+rVV10 elastic constants in VASP, 6 runs (100 atoms): 1,197 to 1,751 s each on 16 vCPUs (AMD EPYC).", "HSE06 levels in VASP, 4 runs (100 atoms): 177 to 273 s each on 16 vCPUs (AMD EPYC).", "r²SCAN optical spectrum in VASP, 4 runs (100 atoms): 732 to 993 s each on 16 vCPUs (AMD EPYC)."]}